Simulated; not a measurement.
{"formula": "CeIr2", "space_group": "Fd-3m", "property": "relaxed structure and ground state", "method": {"name": "PBE", "program": "VASP 6.6.1", "in_general": "The crystal is relaxed with density functional theory in VASP, a plane-wave PAW code, using PBE, a GGA functional, with spin. DFT starts from a learned potential's guess (PET-MAD or PET-OMat) where that lies near the starting structure, and from the starting structure too where the guess goes far. A few collinear magnetic orders are tried wherever a moment survives, and the relaxation keeps the starting symmetry unless such an order lowers it. All this is at 0 K, for perfectly ordered crystals, without zero-point energy, spin–orbit coupling, a Hubbard U or long-range dispersion forces. VASP gives the energies, forces and stresses, and our own optimiser moves the atoms and the cell, with the stress corrected for the finite cutoff."}, "notes": ["Ce's 4f electrons are in the valence. Functionals often place such levels poorly, and we haven't tested PBE on them."], "values": {"volume_Å3_per_atom": 18.46, "density_g_per_cm3": 15.73, "formation_energy_eV_per_atom": -0.773, "band_gap_eV": 0.0, "magnetic_order": "none"}, "structure": {"origin_choice": 2, "cell": {"a": 7.623}, "sites": [["Ce", "8a", 0.125, 0.125, 0.125], ["Ir", "16d", 0.5, 0.5, 0.5]], "relaxed_in": "PBE", "starting_structure": "a calculated one from the Materials Project", "before_relaxation": {"space_group": "Fd-3m", "origin_choice": 2, "cell": {"a": 7.595}, "sites": [["Ce", "8a", 0.125, 0.125, 0.125], ["Ir", "16d", 0.5, 0.5, 0.5]]}}, "notes_on_the_results": {"notes": ["Relaxed CeIr₂: space group Fd-3m, 6 atoms in the primitive cell, 18.46 Å³ per atom, 15.73 g/cm³", "Neighbours: Ce has 12 Ir at 3.16 Å and 4 Ce at 3.30 Å. Ir has 6 Ir at 2.70 Å and 6 Ce at 3.16 Å [icosahedron].", "Formation energy: −0.773 eV per atom, from fcc Ce (space group Fm-3m) and fcc Ir (space group Fm-3m).", "Magnetism: no moments. No lower state came from starting with parallel or opposed spins.", "Band gap (PBE): none, so it is a metal. The density of states at the Fermi level, averaged over about 0.1 eV, is 1.86 per eV per atom."]}, "run_times": {"this_calculation": ["VASP, PBE single point, 8 runs: from 26 s (6 atoms, 432 k-points) to 10 min (12 atoms, 108 k-points, spin-polarised, light settings) on 16 vCPUs (AMD EPYC), summing to 23 min.", "The learned potential PET-OMat, finite-difference Hessian to precondition DFT's relaxation (6 atoms): 15 s on 4 vCPUs (Intel Xeon).", "VASP, PBE relaxation (6 atoms, 6×6×6 k-mesh, 3 steps): 74 s on 16 vCPUs (AMD EPYC).", "VASP, PBE single point with band energies (6 atoms, 432 k-points, bands at 45 k-points): 76 s on 16 vCPUs (AMD EPYC).", "Together these used 6.7 vCPU-hours."]}}